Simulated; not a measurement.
{"formula": "Zn2P2S6", "space_group": "C2/m", "property": "cell", "units": {"volume": "Å³ per atom", "a": "Å", "b": "Å", "c": "Å", "β": "degrees"}, "notes": ["A calculated cell leaves out zero-point and thermal expansion, unless its method names them.", "The starting structure is a calculated one from the Materials Project, with 10 atoms in the primitive cell.", "A method without structure_from relaxed the crystal itself. Its time sums all of its runs on this crystal, with any search of magnetic orders. A method with structure_from starts from that ground state, whose runs its time leaves out, and so does one with relaxed_again_from, which then relaxes the crystal by its own method. Runs on elements and free atoms, which many crystals share, are mostly left out too. Machines differ, so like runs' times can differ severalfold. K-points are counted before symmetry."], "caution": "Some of these results are doubtful; see the notes after them.", "calculated": {"the local density approximation": [{"method": "LDA", "program": "our DFT code", "values": {"volume": 18.67, "a": 5.85, "b": 10.135, "c": 6.586, "β": 107.02}, "vCPU_hours": 0.08, "longest_run": "Our DFT code, LDA relaxation (10 atoms, 48 k-points, 9 steps): 18 s on 4 vCPUs (AMD EPYC)"}], "GGAs": [{"method": "AM05", "program": "VASP 6.6.1", "caution": "Some of these results are doubtful; see the notes after them.", "values": {"volume": 34.2, "a": 5.926, "b": 10.265, "c": 11.439, "β": 100.57}}, {"method": "BLYP", "program": "our DFT code", "caution": "Some of these results are doubtful; see the notes after them.", "values": {"volume": 40.89, "a": 6.157, "b": 10.667, "c": 12.694, "β": 101.17}, "vCPU_hours": 0.15, "longest_run": "Our DFT code, BLYP relaxation (10 atoms, 48 k-points, 29 steps): 61 s on 4 vCPUs (Intel Xeon)"}, {"method": "PBE", "program": "VASP 6.6.1", "values": {"volume": 23.46, "a": 6.012, "b": 10.415, "c": 7.762, "β": 105.15}}, {"method": "PBE", "program": "our DFT code", "values": {"volume": 23.45, "a": 6.012, "b": 10.416, "c": 7.761, "β": 105.23}, "vCPU_hours": 0.086, "longest_run": "Our DFT code, PBE relaxation (10 atoms, 48 k-points, 13 steps): 24 s on 4 vCPUs (AMD EPYC)"}, {"method": "PBEsol", "program": "our DFT code", "values": {"volume": 20.03, "a": 5.909, "b": 10.237, "c": 6.902, "β": 106.36}, "vCPU_hours": 0.083, "longest_run": "Our DFT code, PBEsol single point (10 atoms, 48 k-points, spin-polarised): 12 s on 4 vCPUs (AMD EPYC)"}, {"method": "PBEsol", "program": "VASP 6.6.1", "values": {"volume": 20.05, "a": 5.911, "b": 10.241, "c": 6.907, "β": 106.39}}, {"method": "revPBE", "program": "our DFT code", "caution": "Some of these results are doubtful; see the notes after them.", "values": {"volume": 28.84, "a": 6.073, "b": 10.52, "c": 9.47, "β": 107.57}, "vCPU_hours": 0.11, "longest_run": "Our DFT code, revPBE relaxation (10 atoms, 48 k-points, 23 steps): 46 s on 4 vCPUs (Intel Xeon)"}, {"method": "RPBE", "program": "our DFT code", "values": {"volume": 26.57, "a": 6.094, "b": 10.556, "c": 8.575, "β": 105.55}, "vCPU_hours": 0.096, "longest_run": "Our DFT code, RPBE relaxation (10 atoms, 48 k-points, 13 steps): 35 s on 4 vCPUs (AMD EPYC)"}], "GGAs with dispersion forces": [{"method": "BEEF-vdW", "program": "VASP 6.6.1", "values": {"volume": 21.8, "a": 6.053, "b": 10.469, "c": 7.175, "β": 106.46}}, {"method": "optB86b-vdW", "program": "VASP 6.6.1", "values": {"volume": 19.83, "a": 5.962, "b": 10.325, "c": 6.739, "β": 107.04}}, {"method": "optB88-vdW", "program": "VASP 6.6.1", "values": {"volume": 20.25, "a": 6.006, "b": 10.398, "c": 6.787, "β": 107.1}}, {"method": "PBE+D3", "program": "our DFT code", "values": {"volume": 19.39, "a": 5.927, "b": 10.265, "c": 6.666, "β": 107.04}, "vCPU_hours": 0.09, "longest_run": "Our DFT code, PBE+D3 relaxation (10 atoms, 48 k-points, 9 steps): 16 s on 4 vCPUs (Intel Xeon)"}, {"method": "rev-vdW-DF2", "program": "VASP 6.6.1", "values": {"volume": 19.88, "a": 5.969, "b": 10.337, "c": 6.741, "β": 107.06}}, {"method": "revPBE+D3", "program": "our DFT code", "values": {"volume": 18.63, "a": 5.887, "b": 10.201, "c": 6.499, "β": 107.38}, "vCPU_hours": 0.094, "longest_run": "Our DFT code, revPBE+D3 relaxation (10 atoms, 48 k-points, 9 steps): 10 s on 4 vCPUs (AMD EPYC)"}, {"method": "rVV10", "program": "VASP 6.6.1", "values": {"volume": 20.4, "a": 6.041, "b": 10.45, "c": 6.77, "β": 107.29}}, {"method": "vdW-DF-cx", "program": "VASP 6.6.1", "values": {"volume": 19.54, "a": 5.931, "b": 10.274, "c": 6.705, "β": 106.99}}, {"method": "vdW-DF2", "program": "VASP 6.6.1", "values": {"volume": 22.26, "a": 6.199, "b": 10.691, "c": 7.04, "β": 107.39}}, {"method": "vdW-DF3-opt2", "program": "VASP 6.6.1", "values": {"volume": 19.67, "a": 5.957, "b": 10.316, "c": 6.699, "β": 107.13}}], "meta-GGAs": [{"method": "LAK", "program": "VASP 6.6.1", "values": {"volume": 20.99, "a": 6.034, "b": 10.462, "c": 6.938, "β": 106.6}}, {"method": "MS2", "program": "VASP 6.6.1", "values": {"volume": 21.09, "a": 5.952, "b": 10.314, "c": 7.148, "β": 106.01}}, {"method": "OFR2", "program": "VASP 6.6.1", "values": {"volume": 20.01, "a": 5.932, "b": 10.279, "c": 6.849, "β": 106.57}}, {"method": "revTPSS", "program": "VASP 6.6.1", "values": {"volume": 25.2, "a": 5.957, "b": 10.318, "c": 8.455, "β": 104.14}}, {"method": "r²SCAN", "program": "our DFT code", "values": {"volume": 20.78, "a": 5.972, "b": 10.347, "c": 7.011, "β": 106.36}, "vCPU_hours": 0.079, "longest_run": "Our DFT code, r²SCAN relaxation (10 atoms, 48 k-points, 9 steps): 12 s on 4 vCPUs (AMD EPYC)"}, {"method": "r²SCAN", "program": "VASP 6.6.1", "values": {"volume": 20.79, "a": 5.973, "b": 10.345, "c": 7.011, "β": 106.32}}, {"method": "r²SCAN", "program": "ABINIT 10.8.3", "values": {"volume": 20.84, "a": 5.975, "b": 10.352, "c": 7.023, "β": 106.4}}, {"method": "r²SCAN+D3", "program": "our DFT code", "values": {"volume": 19.65, "a": 5.937, "b": 10.282, "c": 6.733, "β": 106.99}, "vCPU_hours": 0.09, "longest_run": "Our DFT code, r²SCAN+D3 relaxation (10 atoms, 48 k-points, 9 steps): 20 s on 4 vCPUs (Intel Xeon)"}, {"method": "r²SCAN+D4", "program": "our DFT code", "values": {"volume": 19.87, "a": 5.945, "b": 10.297, "c": 6.783, "β": 106.88}, "vCPU_hours": 0.14, "longest_run": "Our DFT code, r²SCAN+D4 single point (10 atoms, 48 k-points, spin-polarised): 15 s on 4 vCPUs (Intel Xeon Platinum 8488C)"}, {"method": "r²SCAN+rVV10", "program": "our DFT code", "values": {"volume": 19.79, "a": 5.946, "b": 10.297, "c": 6.758, "β": 106.93}, "vCPU_hours": 0.096, "H100_GPU_hours": 0.00074, "longest_run": "Our DFT code, r²SCAN+rVV10 single point with band energies (10 atoms, 48 k-points, bands at 54 k-points): 19 s on 4 vCPUs (AMD EPYC 7R13)"}, {"method": "r²SCAN-L", "program": "VASP 6.6.1", "values": {"volume": 20.6, "a": 5.973, "b": 10.351, "c": 6.949, "β": 106.5}}, {"method": "SCAN", "program": "VASP 6.6.1", "values": {"volume": 20.43, "a": 5.955, "b": 10.318, "c": 6.939, "β": 106.58}}], "hybrid functionals": [{"method": "B3LYP", "program": "our DFT code", "caution": "Some of these results are doubtful; see the notes after them.", "values": {"volume": 34.87, "a": 6.092, "b": 10.553, "c": 11.131, "β": 102.96}, "vCPU_hours": 0.75, "longest_run": "Our DFT code, B3LYP relaxation (10 atoms, 30 k-points, 24 steps): 1.9 min on 16 vCPUs (AMD EPYC)"}, {"method": "HSE06", "program": "our DFT code", "values": {"volume": 22.59, "a": 5.981, "b": 10.361, "c": 7.563, "β": 105.43}, "vCPU_hours": 0.44, "longest_run": "Our DFT code, HSE06 relaxation (10 atoms, 30 k-points, 10 steps): 45 s on 16 vCPUs (AMD EPYC)"}, {"method": "HSE06", "program": "VASP 6.6.1", "values": {"volume": 23.46, "a": 5.977, "b": 10.371, "c": 7.888, "β": 106.38}}, {"method": "HSE06+D3", "program": "our DFT code", "values": {"volume": 18.94, "a": 5.897, "b": 10.21, "c": 6.59, "β": 107.29}, "vCPU_hours": 0.31, "H100_GPU_hours": 0.00074, "longest_run": "Our DFT code, HSE06+D3 relaxation (10 atoms, 30 k-points, 8 steps): 21 s on 16 vCPUs (AMD EPYC)"}, {"method": "HSEsol", "program": "our DFT code", "values": {"volume": 20.23, "a": 5.914, "b": 10.246, "c": 6.957, "β": 106.31}, "vCPU_hours": 0.88, "longest_run": "Our DFT code, HSEsol relaxation (10 atoms, 30 k-points, 6 steps): 2.3 min on 16 vCPUs (AMD EPYC)"}, {"method": "PBE0", "program": "our DFT code", "values": {"volume": 22.62, "a": 5.98, "b": 10.36, "c": 7.577, "β": 105.51}, "vCPU_hours": 0.48, "longest_run": "Our DFT code, PBE0 relaxation (10 atoms, 30 k-points, 10 steps): 47 s on 16 vCPUs (AMD EPYC)"}, {"method": "r²SCAN0", "program": "our DFT code", "values": {"volume": 20.67, "a": 5.962, "b": 10.327, "c": 7.001, "β": 106.41}, "vCPU_hours": 0.28, "longest_run": "Our DFT code, r²SCAN0 relaxation (10 atoms, 30 k-points, 6 steps): 30 s on 16 vCPUs (AMD EPYC)"}, {"method": "r²SCANh", "program": "our DFT code", "values": {"volume": 20.75, "a": 5.968, "b": 10.339, "c": 7.008, "β": 106.37}, "vCPU_hours": 0.23, "longest_run": "Our DFT code, r²SCANh relaxation (10 atoms, 30 k-points, 6 steps): 20 s on 16 vCPUs (AMD EPYC)"}]}, "notes_on_the_results": {"notes_on_several_methods": [{"methods": ["AM05", "BLYP", "revPBE", "B3LYP"], "note": "Its relaxation moved far from the starting structure, so its bonding may differ from the real crystal's."}, {"methods": ["AM05", "BLYP", "revPBE", "B3LYP"], "note": "Its layers, chains or molecules are all but unbound in this functional, so its volume probably depends on where the relaxation stopped."}]}}